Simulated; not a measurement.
{"formula": "CuSO4·3H2O", "space_group": "Cc", "property": "relaxed structure and formation energy", "method": {"name": "r²SCAN", "program": "dft", "known_error": "On oxides and halides in our tests, it missed measured formation enthalpies by 0.07 eV per atom and volumes by 1% on average. Its competing phases and elements may have used any of our builds. Put on one zero, their energies agreed within 0.13 meV per atom in nine of ten, but about one magnetic run in fifty ended in another state."}, "notes": ["The hull is built from a list of measured and predicted phases of these elements, in the same method. Most of those were relaxed by a learned potential and then loosely by DFT, which in a few left the potential's cell as it was.", "In our tests the cohesive energies of 22 transition metals missed by 0.4 eV per atom on average, and a compound carries its elements' errors in proportion.", "The formation energy leaves out zero-point energy, which matters with so much hydrogen.", "A label such as H1 counts that element's sites, in the structure's order.", "The formation energy is relative to fcc Cu, H₂ molecules, orthorhombic S₈ and O₂ molecules.", "Our list of phases has no other structure of this formula, so none was compared.", "r²SCAN can choose the wrong magnetic order, or give one to a crystal that really has none."], "caution": "Some of these results are doubtful; see the notes after them.", "structure": {"cell": {"a": 5.506, "b": 13.119, "c": 7.347, "beta": 96.09}, "sites": [["Cu", "4a", 0, 0.1349, 0], ["H", "4a", 0.0591, 0.3329, 0.5272], ["H", "4a", 0.0843, 0.1028, 0.3506], ["H", "4a", 0.1982, 0.3104, 0.7236], ["H", "4a", 0.2377, 0.1963, 0.2873], ["H", "4a", 0.345, 0.0829, 0.79], ["H", "4a", 0.3808, 0.0295, 0.9841], ["S", "4a", 0.2411, 0.3866, 0.083], ["O", "4a", 0.0227, 0.446, 0.1176], ["O", "4a", 0.1718, 0.1295, 0.2503], ["O", "4a", 0.1785, 0.3049, 0.9487], ["O", "4a", 0.2116, 0.3062, 0.5905], ["O", "4a", 0.3119, 0.0912, 0.9184], ["O", "4a", 0.337, 0.3338, 0.2575], ["O", "4a", 0.4293, 0.4543, 0.0199]], "relaxed_in": "r²SCAN", "before_relaxation": {"source": "a measured one from the Crystallography Open Database", "space_group": "Cc", "cell": {"a": 5.592, "b": 13.029, "c": 7.341, "beta": 97.05}, "sites": [["Cu", "4a", 0, 0.136, 0], ["H", "4a", 0.07, 0.276, 0.524], ["H", "4a", 0.072, 0.103, 0.349], ["H", "4a", 0.205, 0.304, 0.72], ["H", "4a", 0.326, 0.145, 0.308], ["H", "4a", 0.365, 0.093, 0.8], ["H", "4a", 0.396, 0.04, 0.997], ["S", "4a", 0.2357, 0.3885, 0.0832], ["O", "4a", 0.0212, 0.4464, 0.1195], ["O", "4a", 0.164, 0.1275, 0.2538], ["O", "4a", 0.1681, 0.3057, 0.9495], ["O", "4a", 0.216, 0.3041, 0.5897], ["O", "4a", 0.306, 0.0911, 0.9191], ["O", "4a", 0.3382, 0.3361, 0.2554], ["O", "4a", 0.4134, 0.4562, 0.0175]]}}, "values": {"formation_energy_eV_per_atom": -1.135, "energy_above_hull_meV_per_atom": 0, "cohesive_energy_eV_per_atom": 3.85, "band_gap_eV": 1.53, "gap_is_direct": false, "least_direct_gap_eV": 1.58, "density_g_per_cm3": 2.69, "volume_Å3_per_atom": 8.8, "magnetic_order": "ferromagnetic", "kind_of_order_is_decided_in_this_method": false, "net_moment_μB_per_formula_unit": 1.0, "dimensions_of_bonding": 3, "is_polar": true, "nearest_neighbours_Å": {"H–O": 0.98, "S–O": 1.47, "Cu–O": 1.95}, "neighbours": {"Cu": "6 O (4 at 1.95 to 1.98 and 2 at 2.41 to 2.48 Å) [CuO₆ octahedron, uneven bonds, angles 80 to 103°]", "H1 and H4": "1 O at 0.98 Å, facing 1 O at 1.80 to 1.90 Å (O–H···O 157 to 167°)", "H2, H3, H5 and H6": "1 O at 0.99 to 1.00 Å, facing 1 O at 1.62 to 1.75 Å (O–H···O 155 to 175°)", "S": "4 O (1 at 1.47, 2 at 1.48 and 1 at 1.50 Å)", "O1": "1 S at 1.48 Å", "O2, O4 and O5": "2 H at 0.98 to 1.00 Å (106 to 108° apart) and 1 Cu at 1.95 to 1.98 Å", "O3 and O7": "1 S at 1.47 to 1.48 Å and 1 Cu at 2.41 to 2.48 Å (S–O–Cu 128 to 137°)", "O6": "1 S at 1.50 Å and 1 Cu at 1.95 Å (S–O–Cu 140°)"}, "lowest_mixture_of_other_formulas": [{"formula": "CuSO4·5H2O", "space_group": "P-1", "share_of_atoms": 0.7, "formation_energy_eV_per_atom": -1.11, "structure_is_from": "the Materials Project"}, {"formula": "CuSO4·H2O", "space_group": "P-1", "share_of_atoms": 0.3, "formation_energy_eV_per_atom": -1.187, "structure_is_from": "the Materials Project"}], "energy_above_that_mixture_meV_per_atom": -2}, "measured": ["Measured at 100 K: a = 5.571 Å, b = 12.975 Å, c = 7.375 Å and β = 96.45° (Ibrahim and Boeré, New Journal of Chemistry, 2022; COD 7061267). The relaxed volume is 0.4% smaller. In the measured cell, the relaxed fractional coordinates put every atom but H within 0.05 Å of its measured place, and every H within 0.22 Å. A measured place of H is often rough, above all where it was found with X-rays, which hardly see H and put it too near the atom that it is bonded to.", "The calculation began from the structure of COD 9007501 (Zahrobsky and Baur, Acta Crystallographica B, 1968, doi:10.1107/S0567740868002748).", "The measured enthalpy of formation is −1.164 eV per atom, at 298 K, taken here to be of the form with space group Cc (quoted by Hemingway et al., 2002).", "A measured enthalpy of formation is usually for about 298 K, and from the elements in their standard states. It includes zero-point motion and the heat that the compound and its elements take up from 0 K, which a calculated formation energy leaves out.", "Measured: density 2.68 g/cm³ (bonattite).", "Measured: density 2.66 g/cm³ (monoclinic).", "Measured: formation enthalpy -402.3 kcal/mol for CuSO4(H2O)3 (298 K).", "Measured: formation enthalpy -1682 kJ/mol for CuSO4(H2O)3, or -1.162 eV/atom (298 K).", "Measured: formation enthalpy -1685 kJ/mol for CuH6SO7 (at 298 K).", "Measured: volume 8.85 Å³/atom (diffraction).", "Measured: volume 8.83 Å³/atom (100 K, diffraction)."], "notes_on_the_results": {"notes": ["DFT reaches this structure both by itself and after a learned potential has taken the relaxation's first steps. No distortion of lower symmetry was looked for, except any that an order of spins or orbitals brings, so the crystal may be unstable against one.", "Another state ties with parallel spins, which are shown by convention.", "The lowest orders that were compared lie within 1 meV per magnetic atom of each other, so in this method the crystal would order only below about 10 K, if at all, unless other pairs of spins couple more strongly.", "Through its 6 O, Cu shares corners with 3 S. Through its 4 O, S shares corners with 3 Cu.", "The relaxed crystal is itself among the listed phases, one from the Materials Project, and the Materials Project or the COD lists a sample in its space group.", "The magnetic order is undecided, since the lowest states are too close to rank with confidence.", "The gap depends on the order: in r²SCAN and on the same k-points, another state, with opposed spins and no net moment, has a gap that is 0.16 eV wider.", "The band gap is indirect, from the zone-boundary point k = (0, 1, 0) to a point near k = (0.59, 0, −0.48). Both edges of the gap belong to the minority spin. The least direct gap within one spin lies at a point near k = (0.11, 1, −0.38). Here k is in the reciprocal axes of the conventional cell.", "Without a U, the gap in r²SCAN of a compound with moments on an open d shell can be several times too narrow."]}, "run_times": {"relaxation_and_ground_state": ["The learned potential PET-MAD, first guess at the structure, which DFT may not use (30 atoms): 20 s on 4 vCPUs (AMD EPYC).", "r²SCAN single point, 15 runs (spin-polarised): from 9 s (30 atoms, 48 k-points, light settings) to 19 s (60 atoms, 24 k-points, light settings) on 16 vCPUs (AMD EPYC), summing to 3.4 min.", "r²SCAN single point (30 atoms, 45 k-points, light settings): 16 s on 4 vCPUs (AMD EPYC).", "r²SCAN relaxation, 6 runs (spin-polarised): from 27 s (30 atoms, 24 k-points, 12 steps) to 89 s (60 atoms, 96 k-points, 2 steps) on 16 vCPUs (AMD EPYC), summing to 4.8 min.", "r²SCAN single point with band energies, 2 runs (30 atoms, 192 k-points, spin-polarised): 41 s (bands at 51 k-points) and 49 s (bands at 97 k-points) on 16 vCPUs (AMD EPYC).", "Together these used 2.6 vCPU-hours."]}}